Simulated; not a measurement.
{"formula": "Ru2Ga13", "space_group": "P-1", "property": "relaxed structure and formation energy", "method": {"name": "r²SCAN", "program": "dft", "known_error": "On alloys and other crystals with few anions or none in our tests, it missed measured formation enthalpies by 0.05 eV per atom and volumes by 1.5% on average. Its competing phases and elements may have used any of our builds. Put on one zero, their energies agreed within 0.13 meV per atom in nine of ten, but about one magnetic run in fifty ended in another state."}, "notes": ["A learned potential took the relaxation's first steps, and DFT finished it. No distortion of lower symmetry was looked for, except any that an order of spins or orbitals brings, so the crystal may be unstable against one.", "The hull is built from a list of measured and predicted phases of these elements, in the same method. Most of those were relaxed by a learned potential and then loosely by DFT, which in a few left the potential's cell as it was.", "In our tests the cohesive energies of 22 transition metals missed by 0.4 eV per atom on average, and a compound carries its elements' errors in proportion.", "The states at the Fermi level are averaged over about 0.1 eV.", "A label such as Ga1 counts that element's sites, in the structure's order.", "The formation energy is relative to hcp Ru and α-Ga.", "Our list of phases has no other structure of this formula, so none was compared."], "structure": {"cell": {"a": 5.13, "b": 6.977, "c": 7.194, "alpha": 103.81, "beta": 91.34, "gamma": 90.54}, "sites": [["Ru", "2i", 0.2636, 0.9062, 0.7161], ["Ga", "1a", 0, 0, 0], ["Ga", "2i", 0.01, 0.8218, 0.3738], ["Ga", "2i", 0.225, 0.5293, 0.1159], ["Ga", "2i", 0.2309, 0.2471, 0.3045], ["Ga", "2i", 0.24, 0.5437, 0.7238], ["Ga", "2i", 0.4953, 0.2023, 0.608], ["Ga", "2i", 0.5049, 0.8153, 0.0204]], "relaxed_in": "r²SCAN", "before_relaxation": {"source": "a calculated one from the Alexandria database", "space_group": "P-1", "cell": {"a": 5.159, "b": 7.086, "c": 7.325, "alpha": 104.65, "beta": 91.29, "gamma": 90.76}, "sites": [["Ru", "2i", 0.2654, 0.905, 0.7162], ["Ga", "1a", 0, 0, 0], ["Ga", "2i", 0.0118, 0.8258, 0.3647], ["Ga", "2i", 0.225, 0.5218, 0.1064], ["Ga", "2i", 0.231, 0.251, 0.3111], ["Ga", "2i", 0.2408, 0.5409, 0.7023], ["Ga", "2i", 0.4978, 0.1981, 0.6106], ["Ga", "2i", 0.4997, 0.8141, 0.0181]]}}, "values": {"formation_energy_eV_per_atom": -0.127, "energy_above_hull_meV_per_atom": 85, "cohesive_energy_eV_per_atom": 3.43, "band_gap_eV": 0.0, "states_at_fermi_level_per_eV_per_atom": 0.25, "unenhanced_sommerfeld_coefficient_mJ_per_K2_per_mol_of_atoms": 0.58, "density_g_per_cm3": 7.36, "volume_Å3_per_atom": 16.66, "magnetic_order": "none", "dimensions_of_bonding": 3, "is_polar": false, "nearest_neighbours_Å": {"Ru–Ga": 2.44, "Ga–Ga": 2.55}, "neighbours": {"Ru": "10 Ga at 2.44 to 2.81 Å", "Ga1": "2 Ru at 2.44 Å (180° apart) and 8 Ga at 2.69 to 3.22 Å", "Ga2": "8 Ga (6 at 2.55 to 2.79 and 2 at 3.22 to 3.32 Å) and 2 Ru at 2.57 and 2.69 Å", "Ga3": "9 Ga at 2.64 to 3.05 Å", "Ga4": "9 Ga at 2.63 to 3.32 Å and 2 Ru at 2.73 and 2.81 Å", "Ga5": "1 Ru at 2.55 Å and 9 Ga at 2.69 to 3.22 Å", "Ga6": "7 Ga at 2.55 to 2.88 Å and 2 Ru at 2.62 and 2.66 Å", "Ga7": "2 Ru at 2.62 and 2.70 Å and 8 Ga at 2.66 to 2.92 Å"}, "lowest_mixture_of_other_formulas": [{"formula": "RuGa3", "space_group": "P4_2/mnm", "share_of_atoms": 0.533, "formation_energy_eV_per_atom": -0.398, "structure_is_from": "the Materials Project"}, {"formula": "Ga", "share_of_atoms": 0.467}], "energy_above_that_mixture_meV_per_atom": 85}, "notes_on_the_results": {"notes": ["No lower state came from starting with parallel or opposed spins."]}, "run_times": {"relaxation_and_ground_state": ["The learned potential PET-MAD, first guess at the structure, which DFT may not use (15 atoms): 12 s on 4 vCPUs (AMD EPYC).", "r²SCAN single point, 10 runs: from 11 s (15 atoms, 128 k-points, light settings) to 50 s (15 atoms, 128 k-points, spin-polarised, light settings) on 16 vCPUs, summing to 4.3 min.", "r²SCAN relaxation (15 atoms, 150 k-points, 6 steps): 29 s on 16 vCPUs (Intel Xeon).", "r²SCAN single point with band energies (15 atoms, 192 k-points, bands at 466 k-points): 21 s on 16 vCPUs (AMD EPYC).", "Together these used 83 vCPU-minutes."]}}